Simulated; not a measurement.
{"formula": "La2Ni3PtP4", "space_group": "P-4m2", "property": "plasma frequency and Fermi velocity", "method": {"name": "r²SCAN", "program": "The DFT code and BoltzTraP2 26.3.1", "known_error": "In our tests on 28 metals, its plasma frequencies missed the measured ones by 13% in the median and were mostly too high, most of all in the magnets Fe and FeSn, at 1.7 and 2.6 times the measured."}, "notes": ["BoltzTraP2 interpolated the bands from 798 irreducible k-points. The sums over the Fermi surface are at 300 K, without spin–orbit coupling. The plasma frequency is Drude's, unscreened. All electrons are taken to have one mean free path λ, which isn't calculated. Correlations that make electrons heavier are left out."], "values": {"plasma_frequency_eV": 3.54, "rms_fermi_velocity_1e5_m_per_s": 4.45, "resistivity_times_mean_free_path_1e-16_ohm_m2": 18.6, "lowest_plasma_frequency_eV": 2.8, "highest_plasma_frequency_eV": 3.86, "resistivity_times_mean_free_path_along_best_axis_1e-16_ohm_m2": 15.0, "resistivity_times_mean_free_path_along_worst_axis_1e-16_ohm_m2": 35.7}, "structure": {"cell": {"a": 4.153, "c": 9.317}, "sites": [["La", "2g", 0, 0.5, 0.2582], ["Ni", "1a", 0, 0, 0], ["Ni", "2g", 0, 0.5, 0.6075], ["Pt", "1b", 0.5, 0.5, 0], ["P", "1c", 0.5, 0.5, 0.5], ["P", "1d", 0, 0, 0.5], ["P", "2g", 0, 0.5, 0.8628]], "relaxed_in": "r²SCAN", "starting_structure": "a calculated one from the Alexandria database"}, "ground_state": {"method": "r²SCAN", "program": "dft", "energy_above_hull_meV_per_atom": 61, "magnetic_order": "none"}, "notes_on_the_results": {"notes": ["The plasma frequency is 3.86 eV in the ab plane and 2.80 along c, with a root mean square of 3.54. On their own k-mesh, these sums have 0.39 states per eV and atom at the Fermi level.", "The resistivity times λ is 15.0 × 10⁻¹⁶ Ω m² in the ab plane and 35.7 along c, with a harmonic mean of 18.6."]}, "run_times": {"this_property": ["r²SCAN single point with band energies (10 atoms, 294 k-points, bands at 60 k-points): 27 s on 4 vCPUs (AMD EPYC).", "r²SCAN single point with band energies, 6 runs (10 atoms, 294 k-points): from 13 s (bands at 126 k-points) to 35 s (bands at 798 k-points) on 16 vCPUs (AMD EPYC), summing to 2.3 min.", "BoltzTraP2, band interpolation and Boltzmann transport, 4 runs (10 atoms, 6 bands): from 4 s (60 irreducible k-points) to 9 s (798 irreducible k-points) on 4 vCPUs (AMD EPYC), summing to 23 s.", "Together these used 40 vCPU-minutes."]}}